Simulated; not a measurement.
{"formula": "Ge7Si25", "space_group": "P1", "property": "elastic stiffness", "method": {"name": "r²SCAN, from the stresses under strains of about 1% with the atoms relaxed, at 0 K", "program": "dft", "known_error": "In our tests of r²SCAN on semiconductors and insulators without moments, the bulk modulus was typically 6% from the measured one (167 crystals), and the shear modulus 4%, mostly too high (57)."}, "notes": ["The constants are the independent ones, in Voigt's notation, with x along a and y in the plane of a and b.", "The first three moduli are a polycrystal's, as Hill's means of Reuss's and Voigt's bounds, and they give the sound speeds and the Debye temperature. The hydrostatic bulk modulus is a single crystal's, in the limit of zero pressure. The minimum conductivity is Cahill's estimate of what vibrations alone would carry in the same solid fully disordered, at high temperature, and isn't the crystal's.", "An elastically stable crystal can still have unstable vibrations."], "structure": {"cell": {"a": 6.721, "b": 6.722, "c": 15.523, "alpha": 90, "beta": 90, "gamma": 70.53}, "sites": [["Ge", "1a", 0, 0, 0], ["Ge", "1a", 0.0003, 0.5004, 0.1248], ["Ge", "1a", 0.3725, 0.873, 0.7513], ["Ge", "1a", 0.3789, 0.8723, 0.2521], ["Ge", "1a", 0.8712, 0.3775, 0.2544], ["Ge", "1a", 0.8729, 0.3722, 0.751], ["Ge", "1a", 0.9951, 0.9949, 0.2534], ["Si", "1a", -0.0001, 0.4999, 0.3804], ["Si", "1a", -0.0005, 0.4994, 0.625], ["Si", "1a", -0.0003, 0.4998, 0.8767], ["Si", "1a", 0.3733, 0.3736, 0.3782], ["Si", "1a", 0.373, 0.3732, 0.6259], ["Si", "1a", 0.3732, 0.3735, 0.8771], ["Si", "1a", 0.3729, 0.8734, 0.5022], ["Si", "1a", 0.3786, 0.8727, 0.0012], ["Si", "1a", 0.3792, 0.3729, 0.1258], ["Si", "1a", 0.4953, 0.4953, 0.2525], ["Si", "1a", 0.4949, 0.4948, 0.7514], ["Si", "1a", 0.5003, 0.0002, 0.1249], ["Si", "1a", 0.4998, -0.0002, 0.3795], ["Si", "1a", 0.4995, -0.0004, 0.625], ["Si", "1a", 0.4999, -0.0003, 0.8775], ["Si", "1a", 0.5, 0.4998, 0.0009], ["Si", "1a", 0.4995, 0.4995, 0.5021], ["Si", "1a", 0.8705, 0.8768, 0.1257], ["Si", "1a", 0.8716, 0.3773, 0.9991], ["Si", "1a", 0.8722, 0.8719, 0.3808], ["Si", "1a", 0.8722, 0.8718, 0.8747], ["Si", "1a", 0.8733, 0.3726, 0.5026], ["Si", "1a", 0.8728, 0.8726, 0.6259], ["Si", "1a", 0.9948, 0.9947, 0.7506], ["Si", "1a", 0.9995, 0.9994, 0.503]], "relaxed_in": "r²SCAN", "starting_structure": "a calculated one from the Open Quantum Materials Database"}, "values": {"bulk_modulus_GPa": 91.5, "shear_modulus_GPa": 66.4, "young_modulus_GPa": 160, "poisson_ratio": 0.21, "elastically_stable": true, "elastic_constants_GPa": {"C11": 188, "C12": 38.8, "C13": 48.1, "C22": 197, "C23": 38.7, "C33": 188, "C44": 60.4, "C55": 69.8, "C66": 60.4, "C14": 0.0, "C15": 0.1, "C16": -13.4, "C24": 0.0, "C25": 0.0, "C26": -0.1, "C34": 0.0, "C35": 0.0, "C36": 13.3, "C45": 13.4, "C46": 0.0, "C56": 0.0}, "density_g_per_cm3": 3.04, "hydrostatic_bulk_modulus_GPa": 91.5, "bulk_modulus_bounds_GPa": [91.5, 91.5], "shear_modulus_bounds_GPa": [64.8, 67.9], "universal_anisotropy_index": 0.24, "bulk_over_shear_modulus": 1.38, "young_moduli_along_x_y_z_GPa": [166, 184, 167], "linear_compressibilities_along_x_y_z_per_TPa": [3.65, 3.64, 3.64], "longitudinal_sound_speed_km_per_s": 7.69, "transverse_sound_speed_km_per_s": 4.67, "mean_sound_speed_km_per_s": 5.16, "debye_temperature_K": 560, "minimum_lattice_thermal_conductivity_W_per_m_K": 1.3}, "ground_state": {"method": "r²SCAN", "program": "dft", "energy_above_hull_meV_per_atom": 6, "magnetic_order": "none"}, "notes_on_the_results": {"notes": ["The remaining notes are on the crystal's structure and ground state.", "At its size, the gap in r²SCAN is typically 20 to 40% too narrow, by our tests, and can be under half the real one."]}, "run_times": {"this_property": ["r²SCAN relaxation in a fixed cell for the elastic constants, 12 runs (32 atoms, 96 k-points, 4 steps): 87 s to 2.1 min each on 16 vCPUs (AMD EPYC), summing to 21 min."]}}